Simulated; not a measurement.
{"formula": "LiTiV2O6", "space_group": "P1", "property": "effective masses", "method": {"name": "r²SCAN+U without spin–orbit coupling or phonons, as the bare bands' conductivity masses, averaged over each edge's carriers at 300 K", "program": "The DFT code and BoltzTraP2 26.3.1"}, "notes": ["A carrier's mass is the harmonic mean over directions.", "The distance to the next band is the least at one k-point, among the states within 0.1 eV of the edge.", "A density-of-states mass is that of one band with both spins which would hold as many carriers.", "The moments are held in their order, which a real crystal may have lost at 300 K. Another order, even of nearly the same energy, can halve or double a heavy mass.", "These masses can depend strongly on the U, and with the same U two codes differed by a quarter in one of our tests. Real carriers in such a crystal may hop as small polarons, which are left out.", "Coordinates of k are in the reciprocal axes of the conventional cell.", "The remaining notes are on the crystal's structure and ground state.", "In our tests on oxides, the gap in r²SCAN with a U missed measured ones by 0.5 eV on average, and was about as often too wide as too narrow.", "r²SCAN+U can choose the wrong magnetic order, or give one to a crystal that really has none."], "caution": "Some of these results are doubtful; see the notes after them.", "values": {"electron_mass_mₑ": 5.0, "electron_masses_by_direction_mₑ": {"at 14° from [111]": 3.7, "at 12° from the normal to the ac plane": 4.5, "at 15° from [10−1]": 9.6}, "electron_density_of_states_mass_mₑ": 5.5, "effective_density_of_conduction_states_at_300_K_per_cm3": 3.2e+20, "conduction_bottom_at": "zone-boundary point k = (0.5, 0.5, 0)", "distance_to_the_next_conduction_band_of_its_spin_eV": 0.08, "distance_to_the_conduction_bottom_of_the_other_spin_eV": 0.69, "hole_mass_mₑ": 6.0, "hole_masses_by_direction_mₑ": {"at 7° from c": 3.9, "at 21° from the normal to the ac plane": 6.5, "at 5° from the normal to the bc plane": 11}, "hole_density_of_states_mass_mₑ": 7.1, "effective_density_of_valence_states_at_300_K_per_cm3": 4.7e+20, "valence_top_at": "near k = (0.15, 0.55, 0.5)", "distance_to_the_next_valence_band_of_its_spin_eV": 0.15, "distance_to_the_valence_top_of_the_other_spin_eV": 2.19}, "structure": {"cell": {"a": 4.962, "b": 4.988, "c": 5.383, "alpha": 62.99, "beta": 63.1, "gamma": 60.96}, "sites": [["Li", "1a", 0, 0, 0], ["Ti", "1a", 0.491, 0.5176, 0.4861], ["V", "1a", 0.2051, 0.2129, 0.3596], ["V", "1a", 0.7016, 0.7143, 0.8728], ["O", "1a", 0.1083, 0.8093, 0.6517], ["O", "1a", 0.3307, 0.5828, 0.1664], ["O", "1a", 0.4198, 0.1282, 0.6441], ["O", "1a", 0.5787, 0.926, 0.1684], ["O", "1a", 0.7936, 0.4452, 0.6485], ["O", "1a", 0.9334, 0.3268, 0.1727]], "relaxed_in": "r²SCAN+U (U = 1.4 eV on Ti and 1 eV on V)", "starting_structure": "a calculated one from the Alexandria database"}, "ground_state": {"method": "r²SCAN+U", "program": "dft", "energy_above_hull_meV_per_atom": 31, "magnetic_order": "ferromagnetic"}, "notes_on_the_results": {"notes": ["HSE06 puts the conduction bottom near k = (0.53, 0.18, 0.28), so the electrons' masses may differ from these.", "HSE06 puts the valence top at zone-boundary point k = (0.5, 0.5, 0.5), so the holes' masses may differ from these.", "The gap of these bands, 0.87 eV, is well under HSE06's, 2.17, but HSE06 can overstate the gaps of such compounds, so either may be the nearer."], "on_the_method": {"known_error": "We have no test on magnets or on bands as narrow as its electrons' and holes', whose masses depend strongly on the functional and the U, and whose real carriers often hop as small polarons."}}, "run_times": {"this_property": ["r²SCAN+U single point with band energies, 5 runs (10 atoms, 480 k-points, spin-polarised): from 17 s (bands at 1 k-point) to 53 s (bands at 320 k-points) on 16 vCPUs (Intel Xeon), summing to 3.2 min.", "BoltzTraP2, band interpolation and Boltzmann transport (10 atoms, 6 bands, 546 irreducible k-points): 8 s on 4 vCPUs (Intel Xeon).", "Together these used 52 vCPU-minutes."]}}